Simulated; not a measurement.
{"formula": "BiInSn2Te5", "space_group": "Cmc2_1", "property": "one free layer's structure and bands, and the energy to peel it off the crystal", "method": {"name": "r²SCAN+rVV10, with HSE06 for the gap that is marked so", "program": "dft", "known_error": "In our tests its exfoliation energies lay within the wide scatter of measurements for three crystals and 35% under the one measurement for a fourth, the gaps of 11 monolayers were on average a fifth narrower than tunnelling spectra give on a substrate (which itself narrows them), and the ionisation energies of three dichalcogenides were within 0.15 eV of the usual values on a substrate, so that with the narrow gaps their affinities came out 0.4 to 0.6 eV too large, while wide-gap BN's ionisation energy was 1.5 eV too small. Those tests were all without HSE06."}, "notes": ["Energies are for each Å² that the layer has in the crystal.", "X lies along the layer's a, and Y along its b.", "The layer's other figures leave out spin–orbit coupling.", "The layer was relaxed with about 14 Å of vacuum between its images, keeping its symmetry, and wasn't tested for distortions or unstable vibrations.", "The space group and the ground state are the bulk crystal's, as are the sizes of the errors in the later notes, though their warnings about the method hold for the layer too.", "The remaining notes are on the crystal's structure and ground state.", "The ground state's band edges weren't searched for again with spin–orbit coupling, so its gap with that may be too wide. The ground state's two gaps alone don't show whether spin–orbit coupling has inverted the bands.", "Without spin–orbit coupling, the gap in r²SCAN+rVV10 of a compound of Pb, Bi or Po can be far wider than the real one, as it is in PbTe and Bi₂Te₃.", "With spin–orbit coupling a gap in r²SCAN+rVV10 is usually too narrow, unless the bands are inverted, so it needn't be nearer the real one than the gap without."], "caution": "Some of these results are doubtful; see the notes after them.", "values": {"exfoliation_energy_meV_per_Å2": null, "exfoliation_energy_without_relaxing_the_layer_meV_per_Å2": 47.3, "layer_band_gap_eV": null, "layer_spacing_in_the_crystal_Å": 9.86, "shortest_contact_between_layers_Å": 3.64}, "structure": {"free_layer": {"layer_group_in_its_standard_setting": "pm2_1b", "cell": {"a": 4.312, "b": 12.072, "gamma": 90.0}, "columns": ["element", "x", "y", "height_Å"], "atoms": [["Bi", 0.0, 0.0575, -3.723], ["Bi", 0.0, 0.5575, 3.723], ["In", 0.5, 0.8027, -2.567], ["In", 0.5, 0.3027, 2.567], ["Sn", 0.5, 0.3384, -4.839], ["Sn", 0.0, 0.6323, -0.117], ["Sn", 0.0, 0.1323, 0.117], ["Sn", 0.5, 0.8384, 4.839], ["Te", 0.0, 0.202, -6.092], ["Te", 0.5, 0.9064, -5.031], ["Te", 0.5, 0.2138, -2.339], ["Te", 0.5, 0.5746, -2.129], ["Te", 0.0, 0.8826, -0.959], ["Te", 0.0, 0.3826, 0.959], ["Te", 0.5, 0.0746, 2.129], ["Te", 0.5, 0.7138, 2.339], ["Te", 0.5, 0.4064, 5.031], ["Te", 0.0, 0.702, 6.092]], "relaxed_in": "r²SCAN+rVV10"}, "bulk_crystal": {"cell": {"a": 4.348, "b": 19.713, "c": 14.19}, "sites": [["Bi", "4a", 0, 0.1991, 0], ["In", "4a", 0, 0.448, 0.3998], ["Sn", "4a", 0, 0.1222, 0.2945], ["Sn", "4a", 0, 0.1415, 0.6443], ["Te", "4a", 0, 0.034, 0.0211], ["Te", "4a", 0, 0.2936, 0.6613], ["Te", "4a", 0, 0.31, 0.3441], ["Te", "4a", 0, 0.3538, 0.9977], ["Te", "4a", 0, 0.4764, 0.7372]], "relaxed_in": "r²SCAN+rVV10", "starting_structure": "a calculated one from the Alexandria database"}}, "ground_state": {"method": "r²SCAN+rVV10", "program": "dft", "energy_above_hull_meV_per_atom": 35, "magnetic_order": "none"}, "notes_on_the_results": {"notes": ["As the free layer relaxes it breaks or forms bonds (Sn–Te goes from 4.45 to 3.14 Å), so it's no longer the crystal's layer. The state of the free layer is in doubt, since its cell was still changing at our limit on its steps. So the relaxed layer's figures are unreliable, and none is given as a value. Its structure is given as its runs left it.", "The layer changes its shape when it's freed, with atoms moving by up to 3.3 Å.", "Where the edges lie is less sure than the gap, since other valleys may come close.", "In HSE06, by the DFT code, at the same positions and without spin–orbit coupling, the layer's gap is 1.04 eV, indirect by 0.21 eV. The crystal's gap in HSE06 is 1.22 eV.", "In the DFT code's r²SCAN+rVV10, the layer's gap is 0.43 eV with spin–orbit coupling and 0.83 eV without. The gaps alone don't show whether it has inverted the bands. The edges weren't searched for, so the gap with it may be narrower.", "The shortest contact between the crystal's layers is Sn–Te, which may be partly a chemical bond, unlike those in the van der Waals crystals of our tests."]}, "run_times": {"this_property": ["r²SCAN+rVV10 single point, 5 runs (18 atoms): from 17 s (21 k-points, cell with vacuum) to 31 s (84 k-points) on 16 vCPUs (AMD EPYC), summing to 2.0 min.", "r²SCAN+rVV10 single point (18 atoms, 10 k-points, cell with vacuum): 37 s on 4 vCPUs (AMD EPYC).", "r²SCAN+rVV10 relaxation in a fixed cell, 11 runs (18 atoms, 21 k-points, cell with vacuum): from 29 s (6 steps) to 1.8 min (21 steps) on 16 vCPUs (AMD EPYC), summing to 10 min.", "r²SCAN+rVV10 single point with band energies, 4 runs (18 atoms, cell with vacuum): from 38 s (20 k-points, bands at 17 k-points) to 74 s (20 k-points, bands at 55 k-points) on 16 vCPUs (AMD EPYC), summing to 3.5 min.", "HSE06 single point with band energies, 2 runs (18 atoms): 50 s (6 k-points, bands at 4 k-points, cell with vacuum) and 69 s (24 k-points, bands at 8 k-points) on 32 vCPUs (AMD EPYC).", "r²SCAN+rVV10+SOC single point with band energies (18 atoms, 10 k-points, bands at 15 k-points, cell with vacuum): 1.8 min on 16 vCPUs (AMD EPYC).", "Together these used 5.8 vCPU-hours."]}}